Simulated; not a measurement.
{"formula": "Ba2SrSnSe4", "space_group": "P2/m", "property": "electronic permittivity and Born charges", "method": {"name": "HSE06 perturbation theory, with the ions held, on the structure from r²SCAN+rVV10", "program": "dft", "known_error": "In our tests of HSE06 on 19 crystals without moments, the electronic permittivity was typically 2% from the measured one, and at worst 35% too low."}, "notes": ["The indices and the reflectance, at normal incidence, hold well below the gap and above the vibrations, and the polarisability is by Clausius and Mossotti's relation. A single permittivity is a mean over directions, and the single index and the reflectance follow from the mean electronic permittivity. The principal indices are listed lowest first, and the birefringence is their spread.", "Tensors have x along a and y in the plane of a and b, and a Born tensor is that of the atom at its site's listed position, with a row for each direction of the field. An element's sites are numbered in the structure's order.", "The values leave out spin–orbit coupling.", "The remaining notes are on the crystal's structure and ground state.", "The gap in r²SCAN+rVV10 is typically 20 to 30% too narrow, by our tests."], "caution": "Some of these results are doubtful; see the notes after them.", "values": {"electronic_permittivity": 6.28, "refractive_index": 2.51, "principal_refractive_indices": [2.462, 2.499, 2.556], "birefringence": 0.094, "reflectance_below_the_gap": 0.185, "electronic_polarisability_Å3_per_formula_unit": 39.4, "electronic_permittivity_tensor": [[6.14, 0, -0.09], [0, 6.53, 0], [-0.09, 0, 6.17]], "born_charges_e": [{"site": "Ba1", "mean": 2.8, "tensor": [[3.03, 0, 0.15], [0, 2.36, 0], [0.16, 0, 3.01]]}, {"site": "Ba2", "mean": 2.45, "tensor": [[2.96, 0, 0.27], [0, 2.43, 0], [0.19, 0, 1.97]]}, {"site": "Sr", "mean": 2.27, "tensor": [[1.73, 0, -0.18], [0, 2.3, 0], [-0.12, 0, 2.78]]}, {"site": "Sn", "mean": 3.81, "tensor": [[3.41, 0, -0.4], [0, 4.59, 0], [-0.39, 0, 3.43]]}, {"site": "Se1", "mean": -2.68, "tensor": [[-3.03, 0, 0.53], [0, -2.31, 0], [0.55, 0, -2.7]]}, {"site": "Se2", "mean": -2.98, "tensor": [[-2.53, 0, -0.45], [0, -3.53, 0], [-0.47, 0, -2.89]]}]}, "structure": {"cell": {"a": 7.795, "b": 4.507, "c": 7.82, "beta": 109.43}, "sites": [["Ba", "1a", 0, 0, 0], ["Ba", "1f", 0, 0.5, 0.5], ["Sr", "1e", 0.5, 0.5, 0], ["Sn", "1g", 0.5, 0, 0.5], ["Se", "2m", 0.266, 0, 0.7531], ["Se", "2n", 0.2672, 0.5, 0.2577]], "relaxed_in": "r²SCAN+rVV10", "starting_structure": "a calculated one from the Alexandria database"}, "ground_state": {"method": "r²SCAN+rVV10", "program": "dft", "energy_above_hull_meV_per_atom": 61, "magnetic_order": "none"}, "notes_on_the_results": {"notes": ["The structure's stability wasn't tested in HSE06. In r²SCAN+rVV10 a vibration at Γ is imaginary, at 22i cm⁻¹."]}, "run_times": {"this_property": ["HSE06 single point (8 atoms, 16 k-points): 14 s on 16 vCPUs (Intel Xeon).", "HSE06 DFPT permittivity and Born charges with their ground state (8 atoms, 16 k-points, further k-points of its own for the field's response): 8.6 min on 16 vCPUs (Intel Xeon).", "Together these used 2.4 vCPU-hours."]}}